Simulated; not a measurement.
{"formula": "SrZr6O2F22", "space_group": "P6_3mc", "property": "point defect", "of": {"defect": "Cl on O's site", "site": ["O", "2b", "1/3", "2/3", 0.3535]}, "method": {"name": "DD-RSH-CAM supercell at one k-point, with the atoms held where r²SCAN left them after a search in PBEsol, and corrected for its size", "program": "VASP 6.6.1, with our DFT code for the band gap and the permittivities, and pydefect 0.10.1 for the correction", "known_error": "Seventeen donors' levels were 0.19 eV from measured ones on average, but the six deeper than 0.1 eV were 0.4 off and the worst 1.7."}, "notes": ["Charges from +1 to −1 were calculated, in a supercell of 186 atoms whose images lie 13.0 Å apart. There, at one mean-value k-point, away from Γ, VASP relaxed twelve defect structures with PBEsol, and then, with r²SCAN, the best at each charge that the defect held. A relaxation stops, often at its first step in the second functional, once it is predicted to gain under 4 meV more in the first or 8 meV in the second, and that gain is counted. One that runs out of steps may have up to 50 meV left. The size correction (after Kumagai and Oba) uses a static permittivity of 11 to 32 by axis. Of two sites it is on the one that is lowest at a charge of +1, by 1.46 eV in PBEsol. Its other charges were started only there, and on another site its levels may differ.", "VASP then ran DD-RSH-CAM on four of the defect's structures and on the perfect cell, with the atoms held. Those are the states that were stable in r²SCAN or might become so, and the hybrid hasn't tested any other charge. The valence-band top is the perfect cell's highest level, moved by r²SCAN's step from its k-point to the true top, and the gap of 9.3 eV is DD-RSH-CAM's by our DFT code. DD-RSH-CAM's share of exact exchange falls from 100% at short range to 34% at long range, which is the inverse of the crystal's electronic permittivity, and is half way between at 0.3 Å. Where a band edge is made of d levels whose shell isn't full, DD-RSH-CAM's gap can be far too wide: by 1 to 3 eV in the monoxides from MnO to NiO (Liu et al., 2020, J. Phys.: Condens. Matter 32, 015502). In our tests it is 0.7 eV too wide in TiO₂, whose shell is empty, and in LiCoO₂, whose cobalt has no moment, it is 6.5 eV where HSE06 gives 4.2.", "Only the nearest neighbours are listed, so longer bonds may be left out.", "The remaining notes are on the crystal's structure and ground state.", "The gap of a halide in r²SCAN is typically 25 to 35% too narrow, by our tests."], "caution": "Some of these results are doubtful; see the notes after them.", "values": {"host_band_gap_eV": 9.25, "stable_charges": [1, 0, -1], "transition_levels": [{"charges": "+1/0", "above_valence_band_eV": 7.8, "below_conduction_band_eV": 1.45}, {"charges": "0/-1", "above_valence_band_eV": 8.3, "below_conduction_band_eV": 0.95}]}, "structure": {"cell": {"a": 7.51, "c": 15.03}, "sites": [["Sr", "2b", "1/3", "2/3", 0.0069], ["Zr", "6c", 0.1731, 0.8269, 0.3751], ["Zr", "6c", 0.1791, 0.8209, 0.652], ["O", "2b", "1/3", "2/3", 0.3535], ["O", "2b", "1/3", "2/3", 0.6772], ["F", "2a", 0, 0, 0.3074], ["F", "6c", 0.1135, 0.8865, 0.118], ["F", "6c", 0.1244, 0.8756, 0.9275], ["F", "6c", 0.1971, 0.8029, 0.5148], ["F", "6c", 0.4918, 0.5082, 0.1143], ["F", "6c", 0.493, 0.507, 0.9114], ["F", "12d", 0.0019, 0.331, 0.7635]], "relaxed_in": "r²SCAN", "starting_structure": "a guess, made by putting other elements into another crystal's structure, and relaxing or resizing it with learned potentials"}, "ground_state": {"method": "r²SCAN", "program": "our DFT code", "energy_above_hull_meV_per_atom": 0, "magnetic_order": "none"}, "notes_on_the_results": {"notes": ["The perfect crystal gains by a distortion that a defect or a carrier set off in another calculation, so it is probably unstable at 0 K, and these numbers are for the undistorted form.", "As the Fermi level rises through the gap, the defect's charge goes from +1 to 0, then −1. (+1/0) lies 7.80 eV above the valence-band top and 1.45 eV below the conduction-band bottom. (0/−1) lies 8.30 eV above the valence-band top and 0.95 eV below the conduction-band bottom.", "Counting from the valence-band top, the study from r²SCAN's energies, in HSE06's gap of 6.8 eV, has (+1/0) at 5.49 eV; (0/−1) unsettled at 6.66 eV. That puts (+1/0) 1.29 eV below HSE06's conduction-band bottom. That study's energy at a charge of 0 isn't plain r²SCAN's, whose self-interaction tends to spread a carrier. The trapped electron's energy is taken from its orbital, as calculated in the same structure without that carrier.", "At a charge of +1, it has 3 Zr at 2.62 Å and 9 F at 2.68 to 2.73 Å, where O had 3 Zr at 2.11 Å and 9 F at 2.42 to 2.87 Å, and lies 1.0 Å off the site. At a charge of 0, with one unpaired electron and 94% of the atoms' spin on one Zr, it has 3 Zr at 2.54 to 2.63 Å and 9 F at 2.66 to 2.85 Å, where O had 3 Zr at 2.11 Å and 7 F at 2.42 to 2.87 Å, and lies 1.0 Å off the site. At a charge of −1, it has 3 Zr at 2.61 Å and 12 F at 2.70 to 3.10 Å, where O had 3 Zr at 2.11 Å and 9 F at 2.42 to 2.87 Å, and lies 1.3 Å off the site.", "With self-interaction taken out, the study in r²SCAN traps an electron 1.29 eV from the conduction-band bottom, at a charge of 0. Methods can differ by half an eV or more on such a carrier, even on one structure.", "In the study in r²SCAN, the last electron at a charge of −1 is bound hardly more deeply, if at all, than one that traps itself in the perfect crystal, which gains 1.08 eV with its self-interaction avoided. So it may belong or pass to the host, and that charge may not be stable."]}, "run_times": {"this_property": ["Our DFT code, r²SCAN DFPT permittivity and Born charges with their ground state (62 atoms, 18 k-points, further k-points of its own for the field's response): 79 s on 16 vCPUs (Intel Xeon).", "Our DFT code, RPA@r²SCAN dielectric matrix at one q-point with its ground state (62 atoms, 1 k-point, 3,063 empty bands, 100 eV screening cutoff): 4.8 min on 16 vCPUs (Intel Xeon).", "Our DFT code, DD-RSH-CAM single point (62 atoms, 18 k-points): 5.0 min on 32 vCPUs (Intel Xeon).", "Our DFT code, DD-RSH-CAM's screened stand-in single point with band energies (62 atoms, 18 k-points, bands at 1 k-point): 9.5 min on 32 vCPUs (Intel Xeon).", "Our DFT code, r²SCAN single point (62 atoms, 18 k-points): 38 s on 4 vCPUs (AMD EPYC).", "Our DFT code, HSE06 single point with band energies (62 atoms, 18 k-points, bands at 1 k-point): 3.6 min on 32 vCPUs (AMD EPYC).", "Our DFT code, r²SCAN single point with band energies (62 atoms, 32 k-points, bands at 4 k-points): 21 s on 16 vCPUs (AMD EPYC).", "Our DFT code, r²SCAN DFPT Γ-point phonons, permittivity and Born charges with their ground state (62 atoms, 18 k-points, further k-points of its own for the field's response): 4.3 min on 16 vCPUs (AMD EPYC).", "pydefect, finite-size charge corrections, 16 runs: 2 to 4 s each on 4 vCPUs, summing to 47 s.", "Its runs, timed or not, include those on the perfect crystal, and the semilocal search for the defect's structures."]}}